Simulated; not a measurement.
{"formula": "AgFeF4", "space_group": "Cmcm", "property": "band gap", "method": {"name": "HSE06, without phonons or spin–orbit coupling", "program": "dft", "known_error": "In our tests on 44 magnetic insulators of 3d metals, HSE06 missed the measured gap, mostly an edge of absorption, by 0.7 eV on average, and was usually too wide."}, "notes": ["Whether the gap is direct is judged in the zone of the magnetic cell, which is twice as large as the crystal's primitive cell and folds its bands.", "Excitations within a partly filled d shell can absorb light far below this gap.", "The remaining notes are on the crystal's structure and ground state.", "r²SCAN+U can choose the wrong magnetic order, or give one to a crystal that really has none."], "values": {"band_gap_eV": 3.35, "gap_type": "direct", "least_direct_gap_eV": 3.35, "sizes_of_the_largest_moments_within_atomic_spheres_μB": {"Fe": 4.07, "F": 0.11}}, "structure": {"cell": {"a": 3.886, "b": 11.3, "c": 7.513}, "sites": [["Ag", "4c", 0, 0.2771, 0.25], ["Fe", "4a", 0, 0, 0], ["F", "4b", 0, 0.5, 0], ["F", "4c", 0, 0.0492, 0.25], ["F", "8f", 0, 0.1624, 0.5636]], "relaxed_in": "r²SCAN+U (U = 2.5 eV on Fe)", "starting_structure": "a calculated one, made by putting other elements into a structure from the Materials Project or the Crystallography Open Database and relaxing it with the learned potential PET-OMat"}, "ground_state": {"method": "r²SCAN+U", "program": "dft", "energy_above_hull_meV_per_atom": 11, "band_gap_eV": 1.92, "magnetic_order": "antiferromagnetic"}, "run_times": {"this_property": ["HSE06 single point with band energies (24 atoms, 24 k-points, bands at 4 k-points, spin-polarised): 55 s on 16 vCPUs (AMD EPYC)."]}}